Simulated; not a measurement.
{"formula": "La2Ni5Pt5", "space_group": "Pmmm", "property": "plasma frequency and Fermi velocity", "method": {"name": "r²SCAN", "program": "The DFT code and BoltzTraP2 26.3.1", "known_error": "In our tests on 28 metals, its plasma frequencies missed the measured ones by 13% in the median and were mostly too high, most of all in the magnets Fe and FeSn, at 1.7 and 2.6 times the measured."}, "notes": ["BoltzTraP2 interpolated the bands from 3360 irreducible k-points. The sums over the Fermi surface are at 300 K, without spin–orbit coupling. The plasma frequency is Drude's, unscreened. All electrons are taken to have one mean free path λ, which isn't calculated. Correlations that make electrons heavier are left out.", "These are the figures of the magnetic order that is given, and can change much with that order.", "The remaining notes are on the crystal's structure and ground state.", "r²SCAN can give a metal moments that are too large, or that the real one lacks, and can choose the wrong order."], "structure": {"cell": {"a": 4.204, "b": 5.133, "c": 9.225}, "sites": [["La", "1a", 0, 0, 0], ["La", "1g", 0, 0.5, 0.5], ["Ni", "1d", 0.5, 0, 0.5], ["Ni", "4v", 0.5, 0.2486, 0.2575], ["Pt", "1f", 0.5, 0.5, 0], ["Pt", "2q", 0, 0, 0.3339], ["Pt", "2r", 0, 0.5, 0.1811]], "relaxed_in": "r²SCAN", "starting_structure": "a calculated one from the Alexandria database"}, "values": {"plasma_frequency_eV": 3.94, "rms_fermi_velocity_1e5_m_per_s": 3.87, "resistivity_times_mean_free_path_1e-16_ohm_m2": 14.2, "lowest_plasma_frequency_eV": 3.21, "highest_plasma_frequency_eV": 4.81, "resistivity_times_mean_free_path_along_best_axis_1e-16_ohm_m2": 9.85, "resistivity_times_mean_free_path_along_worst_axis_1e-16_ohm_m2": 20.8, "spin_polarisation_of_current_percent": 15}, "ground_state": {"method": "r²SCAN", "program": "dft", "energy_above_hull_meV_per_atom": 73, "magnetic_order": "ferromagnetic"}, "notes_on_the_results": {"notes": ["The plasma frequency is 4.81 eV along a, 3.62 along b and 3.21 along c, with a root mean square of 3.94.", "The resistivity times λ is 9.85 × 10⁻¹⁶ Ω m² along a, 16.2 along b and 20.8 along c, with a harmonic mean of 14.2.", "The mean plasma frequency is 2.98 eV for the majority spin and 2.58 eV for the minority spin, which add in squares. In these sums the two spins have 0.19 and 0.46 states per eV and atom, with root-mean-square velocities of 5.41 and 3.01 × 10⁵ m/s. With one relaxation time, the current's spin polarisation is 15%, in favour of the majority spin.", "The remaining notes are on the crystal's structure and ground state.", "Another structure of this formula, one built by analogy with a form of La₂Pd₅Pt₅, in space group Pmmm too but with its atoms arranged differently, lies 70 meV per atom below the crystal."]}, "run_times": {"this_property": ["r²SCAN single point with band energies, 21 runs (12 atoms, 432 k-points, spin-polarised): from 18 s (bands at 224 k-points) to 2.2 min (bands at 320 k-points) on 16 vCPUs, summing to 21 min.", "BoltzTraP2, band interpolation and Boltzmann transport, 4 runs (12 atoms, 20 bands): from 7 s (448 irreducible k-points) to 14 s (1,215 irreducible k-points) on 4 vCPUs (AMD EPYC), summing to 38 s.", "BoltzTraP2, band interpolation and Boltzmann transport (12 atoms, 20 bands, 3,360 irreducible k-points): 42 s on 32 vCPUs (AMD EPYC).", "Together these used 6.0 vCPU-hours."]}}